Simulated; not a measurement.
{"subject": "A step of wet etching: the Si–Ge bond of Si(OH)₃–Ge(GeH₃)₃, attacked in water by F⁻, with 3 further water molecules", "context": "The cluster is a free molecule that stands for one site of SiGe, with no lattice to hold it. The etchant is met in ammonium fluoride and buffered HF. Clusters and etchants are crossed systematically, so this needn't be a workable etch, and one step's rate isn't a film's etch rate.", "cluster_smiles": "O[Si:1](O)(O)[Ge:2]([GeH3])([GeH3])[GeH3]", "etchant_smiles": "[F-:3]", "numbered_atoms": "1 is the centre, 2 leaves it, and 3 or an atom like it attacks. Protons on N, O, S and halogens are free to move, so the names are of the starting forms.", "total_charge": -1, "method": {"search": "A learned potential (OrbMol-v2), with a correction for the solvent that we fitted to DFT, searched at random for the complexes, intermediates and saddles, with protons passing directly or by way of the other molecules. It kept only paths on which the named etchant breaks the named bond, though a water may bind the centre too, and which leave the cluster's other bonds whole. So an attack by another of the molecules, on another bond or on a capping group may be faster. Most of that search ran on a quicker network that we taught to copy the potential, which then refined the lowest. All structures are closed shells, so no path by way of radicals, or of the solid's own electrons and holes, was searched.", "structures_and_vibrations": "B3LYP-D4 in PySCF, in a C-PCM continuum of water with SMD's radii (but at least 2 Å for metals), then converged the lowest candidates, followed each saddle downhill to both its ends by relaxations in short steps, and gave the vibrations, by differences of its forces. Its basis is def2-SVP on H to F, and def2-TZVP on heavier atoms without the main groups' f functions, with diffuse functions on N, chalcogens and halogens. Every structure, vibration and energy here is from DFT or beyond. ", "energies": "Final energies are single points by PySCF, in the def2-TZVPD basis with density fitting, in SMD's continuum of water at 25 °C, with SMD18's radii for Br and I and at least 2 Å for each metal. Elements past Kr have def2's scalar-relativistic core potentials, and there is no other relativity, no spin–orbit coupling and no counterpoise correction. The second continuum is C-PCM, with 1.2 times the van der Waals radii (1.32 Å for H, and at least 2.4 Å for metals) and no surface tensions. The values in a vacuum are on the same structures. There most ions with two or more negative charges don't bind their last electrons, which only the basis holds in.", "charges_and_bond_orders": "Charges, Wiberg's bond orders (both in intrinsic atomic orbitals) and frontier levels are ωB97M-V's in SMD. Atoms are numbered by their lines in that point's own structure, and angles are in degrees.", "free_energies": "A free energy adds to each method's energy the zero-point and thermal terms of a rigid rotor and harmonic oscillator, with Grimme's free-rotor entropy for soft modes, at 1 mol/L. Each state is the lowest arrangement that was found for it, with no symmetry number or entropy of conformers, so values are for one bond. Changes of conformer and of hydrogen bonds, the moves of protons away from an intermediate's centre or within the reactants' and products' complexes, and a metal's uptake of water are all taken to be fast.", "barriers_and_rates": "The barrier is the largest rise in free energy along the path, from the separate reactants, their complex, or any intermediate that is reached before that rise's top. B3LYP-D4, with estimated thermal terms, judges which minima off the path are so reached. But where such a minimum seemed deep enough to raise the barrier, and its way in lay within about 30 kJ/mol of that top, ωB97M-V at 25 °C settles it for all methods. Every method's barrier is along the path that is lowest by ωB97M-V, which needn't be its own lowest. Rates are Eyring's, with no tunnelling or recrossing. The continuum is that of pure water at 25 °C at every temperature, which is a rough stand-in for a hot or concentrated bath, and its own entropy is counted in the energy. Bringing molecules together costs a gas's entropy here, so a barrier from the separate reactants probably grows too fast with temperature, by roughly 15 kJ/mol in 100 K, and these rates give no reliable activation energy."}, "known_errors": "These calculations missed their check against measurements, in every method. On 31 measured rates of molecules in water, ωB97M-V's barriers are 13 kJ/mol (17%) off on average, which is over a hundredfold in rate. It orders 49 of 53 clearly different pairs of molecules' rates rightly, but its differences are about as far off as the measured ones are large. Against 19 etch rates of Si, Ge and their compounds, each taken as one site's barrier, it's 27 kJ/mol (30%) off, and orders only 16 of 21 clear pairs rightly, so it doesn't predict selectivities. Its 22 activation energies are 30 kJ/mol (51%) too low on average. No molecule tested an oxidation, fluoride's attack on Si, or any bond of Si or Ge but Si–O, and nothing tested HfO₂, ZrO₂, a low-k film or any III–V compound but AlN. For bonds of Ge, ωB97M-V rightly makes SiGe slower than Si in TMAH, but with a barrier 40 kJ/mol (46%) too high. That of Ge in H₂O₂ is 57 (83%) too high, which wrongly makes it slower than Si there, though it really etches far faster. In our own tests, three new searches in place of the one, with an earlier and less thorough way of following them up, moved 102 barriers by 4 kJ/mol (6%) on average, 13 of them by over 10, and by at most 26. Converging and vibrating the structures again in a triple-zeta basis on every atom moved 21 smaller cases' barriers by 1.2 kJ/mol (1.4%) on average, and by at most 4. The forces leave out the grid's response. Adding it, on a finer grid, moved 34 structures' free energies by 0.3 kJ/mol on average (0.4% of a typical barrier), and by at most 3.", "separate_reactants": {"about": "The zero of every level is the cluster alone at 1 mol/L, and the etchant together with its waters at 1 mol/L, each in the continuum.", "cluster": {"centre": "Si2", "centre's_charge": 1.62, "centre's_neighbours": [{"atoms": "Si2–Ge5", "group": "Ge(Ge)(Ge)(Ge), which leaves", "length_ang": 2.38, "bond_order": 0.87, "charge": -0.26}, {"atoms": "Si2–O1", "group": "OH", "length_ang": 1.649, "bond_order": 0.74, "charge": -0.91, "hydrogen_bonds_accepted": 0, "angle_from_the_leaving_atom": 113}, {"atoms": "Si2–O3", "group": "OH", "length_ang": 1.649, "bond_order": 0.74, "charge": -0.91, "hydrogen_bonds_accepted": 0, "angle_from_the_leaving_atom": 112}, {"atoms": "Si2–O4", "group": "OH", "length_ang": 1.649, "bond_order": 0.74, "charge": -0.91, "hydrogen_bonds_accepted": 0, "angle_from_the_leaving_atom": 112}], "highest_filled_eV": -9.22, "lowest_empty_eV": 0.822}, "etchant_with_its_waters": {"molecules": "F⁻ + 3 H₂O", "highest_filled_eV": -11.043, "imaginary_modes_counted_as_real_per_cm": ["44i"]}}, "mechanism": "associative: the centre takes a new group, and the bond breaks afterwards", "lowest_path_found": [{"point": "the reactants' complex", "molecules": "Ge₄SiH₁₂O₃ + F⁻ + 3 H₂O", "free_energy_at_25_C_kJ_per_mol": {"ωB97M-V": 15.8, "PBE0-D3(BJ)": 10.6, "r²SCAN-D4": 6.3, "LC-ωPBE-D3(BJ)": 18.4, "ωB97M-V in C-PCM": 10.3}, "energy_without_thermal_terms_by_ωB97M-V_kJ_per_mol": -63.1, "centre": "Si2", "centre's_charge": 1.62, "centre's_neighbours": [{"atoms": "Si2–Ge5", "group": "Ge(Ge)(Ge)(Ge), which leaves", "length_ang": 2.394, "bond_order": 0.82, "charge": -0.27}, {"atoms": "Si2–O1", "group": "OH", "length_ang": 1.644, "bond_order": 0.77, "charge": -0.94, "hydrogen_bonds_accepted": 0, "angle_from_the_leaving_atom": 111}, {"atoms": "Si2–O3", "group": "OH", "length_ang": 1.643, "bond_order": 0.74, "charge": -0.94, "hydrogen_bonds_accepted": 1, "angle_from_the_leaving_atom": 110}, {"atoms": "Si2–O4", "group": "OH", "length_ang": 1.642, "bond_order": 0.77, "charge": -0.93, "hydrogen_bonds_accepted": 0, "angle_from_the_leaving_atom": 111}]}, {"point": "saddle 1", "what": "Between the two ends of its descents, Si2–F9 forms.", "unstable_mode_per_cm": "153i", "that_mode_mostly_changes": ["Si2–F9"], "free_energy_at_25_C_kJ_per_mol": {"ωB97M-V": 38.0, "PBE0-D3(BJ)": 45.5, "r²SCAN-D4": 38.3, "LC-ωPBE-D3(BJ)": 47.2, "ωB97M-V in C-PCM": 40.3}, "energy_without_thermal_terms_by_ωB97M-V_kJ_per_mol": -45.1, "centre": "Si2", "centre's_charge": 1.61, "centre's_neighbours": [{"atoms": "Si2–Ge5", "group": "Ge(Ge)(Ge)(Ge), which leaves", "length_ang": 2.386, "bond_order": 0.83, "charge": -0.23}, {"atoms": "Si2–O1", "group": "OH", "length_ang": 1.661, "bond_order": 0.74, "charge": -0.91, "hydrogen_bonds_accepted": 0, "angle_from_the_leaving_atom": 118}, {"atoms": "Si2–O3", "group": "OH", "length_ang": 1.68, "bond_order": 0.68, "charge": -0.88, "hydrogen_bonds_accepted": 1, "angle_from_the_leaving_atom": 116}, {"atoms": "Si2–O4", "group": "OH", "length_ang": 1.675, "bond_order": 0.69, "charge": -0.96, "hydrogen_bonds_accepted": 0, "angle_from_the_leaving_atom": 103}, {"atoms": "Si2–F9", "group": "F", "length_ang": 2.248, "bond_order": 0.2, "charge": -0.71, "hydrogen_bonds_accepted": 1, "angle_from_the_leaving_atom": 82}]}, {"point": "intermediate 1", "what": "an adduct", "molecules": "Ge₄SiH₁₂O₃F⁻ + 3 H₂O", "free_energy_at_25_C_kJ_per_mol": {"ωB97M-V": 19.4, "PBE0-D3(BJ)": 24.8, "r²SCAN-D4": 16.4, "LC-ωPBE-D3(BJ)": 36.4, "ωB97M-V in C-PCM": 14.0}, "energy_without_thermal_terms_by_ωB97M-V_kJ_per_mol": -64.2, "centre": "Si2", "centre's_charge": 1.71, "centre's_neighbours": [{"atoms": "Si2–Ge5", "group": "Ge(Ge)(Ge)(Ge), which leaves", "length_ang": 2.555, "bond_order": 0.64, "charge": -0.3}, {"atoms": "Si2–O1", "group": "OH", "length_ang": 1.694, "bond_order": 0.67, "charge": -0.88, "hydrogen_bonds_accepted": 1, "angle_from_the_leaving_atom": 87}, {"atoms": "Si2–O3", "group": "OH", "length_ang": 1.678, "bond_order": 0.71, "charge": -0.91, "hydrogen_bonds_accepted": 0, "angle_from_the_leaving_atom": 94}, {"atoms": "Si2–O4", "group": "OH", "length_ang": 1.693, "bond_order": 0.67, "charge": -0.88, "hydrogen_bonds_accepted": 1, "angle_from_the_leaving_atom": 92}, {"atoms": "Si2–F9", "group": "F", "length_ang": 1.725, "bond_order": 0.47, "charge": -0.63, "hydrogen_bonds_accepted": 1, "angle_from_the_leaving_atom": 177}]}, {"point": "saddle 2", "what": "Between the two ends of its descents, Si2–Ge5 breaks.", "unstable_mode_per_cm": "66i", "that_mode_mostly_changes": ["Si2–Ge5"], "free_energy_at_25_C_kJ_per_mol": {"ωB97M-V": 20.6, "PBE0-D3(BJ)": 23.8, "r²SCAN-D4": 15.6, "LC-ωPBE-D3(BJ)": 45.6, "ωB97M-V in C-PCM": 9.3}, "energy_without_thermal_terms_by_ωB97M-V_kJ_per_mol": -54.6, "centre": "Si2", "centre's_charge": 1.82, "centre's_neighbours": [{"atoms": "Si2–Ge5", "group": "Ge(Ge)(Ge)(Ge), which leaves", "length_ang": 2.855, "bond_order": 0.42, "charge": -0.4}, {"atoms": "Si2–O1", "group": "OH", "length_ang": 1.666, "bond_order": 0.71, "charge": -0.87, "hydrogen_bonds_accepted": 1, "angle_from_the_leaving_atom": 87}, {"atoms": "Si2–O3", "group": "OH", "length_ang": 1.657, "bond_order": 0.74, "charge": -0.9, "hydrogen_bonds_accepted": 0, "angle_from_the_leaving_atom": 88}, {"atoms": "Si2–O4", "group": "OH", "length_ang": 1.669, "bond_order": 0.7, "charge": -0.87, "hydrogen_bonds_accepted": 1, "angle_from_the_leaving_atom": 87}, {"atoms": "Si2–F9", "group": "F", "length_ang": 1.668, "bond_order": 0.52, "charge": -0.61, "hydrogen_bonds_accepted": 1, "angle_from_the_leaving_atom": 179}]}, {"point": "intermediate 2", "what": "an intermediate with the bond broken and a new group on the centre", "molecules": "SiH₃O₃F + Ge₄H₉⁻ + 3 H₂O", "free_energy_at_25_C_kJ_per_mol": {"ωB97M-V": -20.3, "PBE0-D3(BJ)": -14.8, "r²SCAN-D4": -27.0, "LC-ωPBE-D3(BJ)": 15.1, "ωB97M-V in C-PCM": -40.4}, "energy_without_thermal_terms_by_ωB97M-V_kJ_per_mol": -95.8, "centre": "Si2", "centre's_charge": 1.99, "centre's_neighbours": [{"atoms": "Si2–Ge5", "group": "Ge(Ge)(Ge)(Ge), which leaves", "length_ang": 4.21, "bond_order": 0, "charge": -0.43}, {"atoms": "Si2–O1", "group": "OH", "length_ang": 1.62, "bond_order": 0.79, "charge": -0.94, "hydrogen_bonds_accepted": 0, "angle_from_the_leaving_atom": 72}, {"atoms": "Si2–O3", "group": "OH", "length_ang": 1.634, "bond_order": 0.75, "charge": -0.91, "hydrogen_bonds_accepted": 1, "angle_from_the_leaving_atom": 46}, {"atoms": "Si2–O4", "group": "OH", "length_ang": 1.619, "bond_order": 0.79, "charge": -0.94, "hydrogen_bonds_accepted": 0, "angle_from_the_leaving_atom": 150}, {"atoms": "Si2–F9", "group": "F", "length_ang": 1.61, "bond_order": 0.62, "charge": -0.59, "hydrogen_bonds_accepted": 0, "angle_from_the_leaving_atom": 101}]}, {"point": "saddle 3", "what": "Between the two ends of its descents, H14 moves from O3 to Ge5.", "unstable_mode_per_cm": "1306i", "that_mode_mostly_changes": ["O3–H14", "Ge5–H14"], "free_energy_at_25_C_kJ_per_mol": {"ωB97M-V": 11.0, "PBE0-D3(BJ)": 10.7, "r²SCAN-D4": -7.9, "LC-ωPBE-D3(BJ)": 34.0, "ωB97M-V in C-PCM": -2.3}, "energy_without_thermal_terms_by_ωB97M-V_kJ_per_mol": -56.1, "centre": "Si2", "centre's_charge": 1.96, "centre's_neighbours": [{"atoms": "Si2–Ge5", "group": "GeH(Ge)(Ge)(Ge), which leaves", "length_ang": 4.023, "bond_order": 0, "charge": -0.26}, {"atoms": "Si2–O1", "group": "OH", "length_ang": 1.631, "bond_order": 0.76, "charge": -0.94, "hydrogen_bonds_accepted": 0, "angle_from_the_leaving_atom": 72}, {"atoms": "Si2–O3", "group": "O", "length_ang": 1.593, "bond_order": 0.89, "charge": -1.01, "hydrogen_bonds_accepted": 2, "angle_from_the_leaving_atom": 44}, {"atoms": "Si2–O4", "group": "OH", "length_ang": 1.652, "bond_order": 0.71, "charge": -0.9, "hydrogen_bonds_accepted": 1, "angle_from_the_leaving_atom": 135}, {"atoms": "Si2–F9", "group": "F", "length_ang": 1.622, "bond_order": 0.6, "charge": -0.6, "hydrogen_bonds_accepted": 0, "angle_from_the_leaving_atom": 117}], "other_changing_bonds": [{"atoms": "O3–H14", "length_ang": 1.297, "bond_order": 0.34}, {"atoms": "Ge5–H14", "length_ang": 1.785, "bond_order": 0.58}]}, {"point": "the products' complex", "molecules": "SiH₂O₃F⁻ + Ge₄H₁₀ + 3 H₂O", "free_energy_at_25_C_kJ_per_mol": {"ωB97M-V": -60.3, "PBE0-D3(BJ)": -44.9, "r²SCAN-D4": -62.0, "LC-ωPBE-D3(BJ)": -47.4, "ωB97M-V in C-PCM": -50.6}, "energy_without_thermal_terms_by_ωB97M-V_kJ_per_mol": -130.3, "centre": "Si2", "centre's_charge": 1.92, "centre's_neighbours": [{"atoms": "Si2–Ge5", "group": "GeH(Ge)(Ge)(Ge), which leaves", "length_ang": 4.146, "bond_order": 0, "charge": 0.01}, {"atoms": "Si2–O1", "group": "OH", "length_ang": 1.641, "bond_order": 0.74, "charge": -0.95, "hydrogen_bonds_accepted": 0}, {"atoms": "Si2–O3", "group": "OH", "length_ang": 1.657, "bond_order": 0.7, "charge": -0.92, "hydrogen_bonds_accepted": 0}, {"atoms": "Si2–O4", "group": "O", "length_ang": 1.576, "bond_order": 0.99, "charge": -1.09, "hydrogen_bonds_accepted": 2}, {"atoms": "Si2–F9", "group": "F", "length_ang": 1.633, "bond_order": 0.58, "charge": -0.61, "hydrogen_bonds_accepted": 0}]}], "barrier": {"at_25_C_kJ_per_mol": {"ωB97M-V": 38.0, "PBE0-D3(BJ)": 45.5, "r²SCAN-D4": 38.3, "LC-ωPBE-D3(BJ)": 47.2, "ωB97M-V in C-PCM": 40.3}, "range_over_the_methods_kJ_per_mol": 9.2, "that_range_as_percent_of_ωB97M-V's_barrier": 24, "by_ωB97M-V_it_runs": "from the separate reactants to saddle 1", "its_parts_by_ωB97M-V_kJ_per_mol": {"energy_in_a_vacuum": -138.6, "the_continuum": 93.6, "zero_point_energy": 17.3, "thermal_enthalpy": -5.9, "minus_T_times_entropy": 71.7}, "the_same_rise_by_the_structures'_B3LYP-D4_kJ_per_mol": 52.8}, "rates": [{"celsius": 25, "barrier_by_ωB97M-V_kJ_per_mol": 38.0, "log10_of_the_rate_per_second_with_1_mol_per_L_of_etchant": {"ωB97M-V": 6.1, "PBE0-D3(BJ)": 4.8, "r²SCAN-D4": 6.1, "LC-ωPBE-D3(BJ)": 4.5, "ωB97M-V in C-PCM": 5.7}, "log10_of_the_dilute_rate_constant_from_the_separate_reactants_by_ωB97M-V_L_per_mol_s": 6.1}, {"celsius": 80, "barrier_by_ωB97M-V_kJ_per_mol": 50.4, "log10_of_the_rate_per_second_with_1_mol_per_L_of_etchant": {"ωB97M-V": 5.4, "PBE0-D3(BJ)": 4.3, "r²SCAN-D4": 5.4, "LC-ωPBE-D3(BJ)": 4.0, "ωB97M-V in C-PCM": 5.1}}], "net_reaction": {"about": "That bond's reaction with the neutral reagent, between separate molecules in the continuum with no explicit water, each at 1 mol/L but for water, which is pure. Against eight measured equilibria, ωB97M-V's net reactions are 28 kJ/mol (109%) too favourable for the four in which HF replaces a borate's OH, and 6 (47%) off on average for the rest. Against the NBS tables (Wagman et al., J. Phys. Chem. Ref. Data 11, Suppl. 2, 1982), ωB97M-V in SMD hydrates a lone HF 14 kJ/mol (43%) too weakly, and a water 4 kJ/mol (16%) too strongly, which by itself makes the side with HF too high.", "smiles": "F + O[Si](O)(O)[Ge]([GeH3])([GeH3])[GeH3] >> O[Si](O)(O)F + [GeH3][GeH]([GeH3])[GeH3]", "free_energy_at_25_C_kJ_per_mol": {"ωB97M-V": -135.3, "PBE0-D3(BJ)": -117.2, "r²SCAN-D4": -134.9, "LC-ωPBE-D3(BJ)": -122.0, "ωB97M-V in C-PCM": -139.8}, "energy_without_thermal_terms_by_ωB97M-V_kJ_per_mol": -117.1}, "other_saddles_or_held_points": {"about": "These are the structures' own B3LYP-D4 energies, with no thermal terms, above the reactants' complex. None is on the paths above.", "list": [{"between": ["intermediate 2", "an intermediate with the bond broken and a new group on the centre"], "is_a_saddle": true, "energy_kJ_per_mol": 32.2, "changing_bonds_ang": ["Si–O 2.23"]}, {"between": ["the products' complex", "an intermediate with the bond broken and a new group on the centre"], "is_a_saddle": true, "energy_kJ_per_mol": 46.0, "changing_bonds_ang": ["O–H 1.28", "Ge–H 1.80"]}]}, "starts_in_the_search": 9067, "series": ["Si(OH)₃ bound to a larger piece of Si or SiGe, in which what changes is the group that leaves", "Si(OH)₃–Ge(GeH₃)₃ with each etchant"], "structures_ang": {"the separate cluster": ["O 1.835 0.129 2.386", "Si 1.412 -0.808 1.097", "O 2.801 -1.067 0.245", "O 0.969 -2.271 1.716", "Ge -0.301 0.174 -0.233", "Ge -1.154 -1.507 -1.780", "Ge -2.092 0.957 1.225", "Ge 0.640 2.048 -1.479", "H 1.132 0.455 2.970", "H 3.161 -0.338 -0.283", "H 0.544 -2.912 1.126", "H -0.046 -1.971 -2.749", "H -1.665 -2.742 -1.006", "H -2.322 -0.942 -2.615", "H -1.541 1.952 2.269", "H -2.741 -0.223 1.979", "H -3.189 1.670 0.407", "H -0.409 2.648 -2.439", "H 1.853 1.584 -2.315", "H 1.112 3.162 -0.521"], "the reactants' complex": ["O -1.796 2.008 -0.906", "Si -1.120 1.057 0.251", "O -2.119 -0.172 0.689", "O -0.904 2.055 1.538", "Ge 0.977 0.164 -0.480", "Ge 1.030 -0.059 -2.908", "Ge 1.433 -2.027 0.490", "Ge 2.792 1.645 0.197", "F -2.959 -1.525 -1.183", "O -2.777 0.406 -2.853", "O -1.274 -1.412 2.988", "O 0.493 0.662 3.410", "H -2.154 1.514 -1.694", "H -2.478 -0.782 -0.071", "H -0.377 1.660 2.281", "H 2.417 -0.538 -3.394", "H 0.728 1.292 -3.595", "H -0.019 -1.079 -3.404", "H 1.852 -1.906 1.972", "H 2.581 -2.737 -0.262", "H 0.190 -2.942 0.423", "H 2.538 3.099 -0.261", "H 4.147 1.195 -0.395", "H 2.934 1.654 1.736", "H -2.865 -0.405 -2.264", "H -2.088 0.179 -3.495", "H -1.625 -1.053 2.135", "H -0.846 -2.247 2.748", "H 1.336 0.456 2.977", "H -0.047 -0.162 3.330"], "saddle 1": ["O -2.007 2.488 -0.766", "Si -1.267 1.289 0.115", "O -2.265 0.277 1.010", "O -0.691 2.271 1.344", "Ge 0.716 0.307 -0.778", "Ge 0.603 -0.050 -3.183", "Ge 1.263 -1.829 0.274", "Ge 2.642 1.745 -0.332", "F -2.208 0.078 -1.529", "O -2.268 -2.515 -1.425", "O -1.100 -1.085 3.099", "O 0.875 0.833 3.134", "H -2.437 2.093 -1.543", "H -2.733 -0.343 0.426", "H -0.113 1.823 2.004", "H 2.020 -0.159 -3.799", "H -0.110 1.125 -3.891", "H -0.151 -1.347 -3.545", "H 1.999 -1.622 1.617", "H 2.184 -2.679 -0.632", "H 0.003 -2.677 0.572", "H 2.382 3.205 -0.771", "H 3.904 1.261 -1.086", "H 2.997 1.776 1.173", "H -2.221 -1.521 -1.480", "H -1.530 -2.759 -0.848", "H -1.569 -0.650 2.347", "H -0.783 -1.926 2.735", "H 1.612 0.523 2.583", "H 0.253 0.066 3.178"], "intermediate 1": ["O 0.488 0.364 1.810", "Si -1.013 0.708 1.104", "O -1.576 2.288 1.048", "O -1.979 -0.564 0.540", "Ge 0.223 0.903 -1.123", "Ge 2.408 1.990 -0.955", "Ge -0.924 2.188 -2.872", "Ge 0.715 -1.194 -2.299", "F -1.782 0.537 2.638", "O -1.413 -1.877 4.017", "O 1.703 -2.052 1.241", "O -0.910 -3.043 1.489", "H 0.445 0.258 2.775", "H -1.337 2.787 0.254", "H -1.905 -0.733 -0.410", "H 3.106 2.225 -2.319", "H 3.392 1.157 -0.097", "H 2.306 3.380 -0.275", "H -1.319 3.608 -2.386", "H -2.242 1.509 -3.325", "H -0.075 2.388 -4.154", "H 1.913 -1.960 -1.679", "H 1.072 -0.996 -3.795", "H -0.486 -2.173 -2.260", "H -1.211 -2.404 3.212", "H -1.591 -0.990 3.652", "H 1.346 -1.142 1.369", "H 1.974 -2.080 0.310", "H 0.042 -2.818 1.376", "H -1.369 -2.263 1.113"], "saddle 2": ["O 0.830 0.147 1.709", "Si -0.700 -0.344 1.271", "O -1.190 -1.900 1.568", "O -1.641 0.659 0.326", "Ge 0.458 -1.288 -1.162", "Ge 1.429 -3.555 -1.180", "Ge 2.350 0.016 -2.060", "Ge -0.978 -1.405 -3.165", "F -1.373 0.226 2.687", "O -2.131 3.355 0.789", "O -1.529 2.947 3.472", "O 1.257 2.649 2.980", "H 1.528 -0.026 1.061", "H -0.925 -2.553 0.905", "H -1.538 0.541 -0.630", "H 2.000 -4.022 -2.548", "H 2.597 -3.696 -0.168", "H 0.390 -4.635 -0.770", "H 3.017 -0.573 -3.335", "H 1.935 1.464 -2.434", "H 3.494 0.168 -1.021", "H -0.248 -1.808 -4.477", "H -1.664 -0.045 -3.469", "H -2.136 -2.426 -2.998", "H -1.429 3.844 0.334", "H -1.950 2.408 0.585", "H -1.577 1.975 3.412", "H -1.773 3.228 2.559", "H 1.168 1.777 2.542", "H 0.331 2.874 3.216"], "intermediate 2": ["O -0.151 -2.604 0.117", "Si -1.327 -2.301 1.190", "O -1.558 -0.700 1.419", "O -1.167 -3.023 2.630", "Ge -0.894 1.107 -1.244", "Ge 0.183 -0.197 -3.065", "Ge -2.109 2.649 -2.765", "Ge 1.056 2.614 -0.919", "F -2.650 -2.963 0.553", "O 0.853 -2.053 4.101", "O 1.999 -1.041 0.373", "O 0.883 0.249 2.561", "H 0.675 -2.042 0.164", "H -1.486 -0.114 0.606", "H -0.416 -2.720 3.214", "H 0.675 0.599 -4.314", "H 1.444 -0.979 -2.592", "H -0.748 -1.298 -3.658", "H -2.721 3.877 -2.026", "H -1.286 3.271 -3.934", "H -3.330 1.979 -3.465", "H 2.319 1.868 -0.393", "H 0.797 3.719 0.149", "H 1.569 3.401 -2.165", "H 0.996 -1.185 3.656", "H 1.676 -2.547 3.961", "H 1.731 -0.467 1.127", "H 2.027 -0.445 -0.393", "H -0.048 0.180 2.264", "H 1.008 1.166 2.849"], "saddle 3": ["O -0.037 -2.672 0.348", "Si -0.928 -2.136 1.604", "O -1.380 -0.610 1.526", "O -0.158 -2.389 3.044", "Ge -0.844 0.776 -1.171", "Ge -0.205 -0.728 -3.005", "Ge -2.542 2.189 -2.243", "Ge 1.088 2.290 -1.088", "F -2.204 -3.137 1.584", "O 2.110 -0.556 2.832", "O 2.274 -1.294 0.184", "O 0.122 1.365 2.662", "H 0.820 -2.188 0.195", "H -1.213 -0.032 0.377", "H 0.132 -3.291 3.250", "H -0.008 -0.028 -4.377", "H 1.124 -1.475 -2.719", "H -1.266 -1.834 -3.248", "H -2.983 3.371 -1.339", "H -2.083 2.829 -3.581", "H -3.840 1.405 -2.573", "H 1.010 3.262 0.122", "H 1.292 3.185 -2.340", "H 2.425 1.518 -0.907", "H 1.518 0.234 2.797", "H 1.497 -1.271 3.092", "H 2.311 -0.964 1.117", "H 2.182 -0.495 -0.359", "H -0.471 0.673 2.271", "H 0.260 2.004 1.945"], "the products' complex": ["O -0.121 -2.809 0.002", "Si -0.351 -2.367 1.565", "O 1.055 -1.751 2.189", "O -1.645 -1.515 1.859", "Ge 0.832 0.988 -0.564", "Ge 2.054 2.224 1.139", "Ge 2.297 -0.655 -1.604", "Ge -0.170 2.407 -2.267", "F -0.369 -3.804 2.340", "O -3.215 -0.604 -0.024", "O -1.350 0.918 2.906", "O -1.578 -1.581 -1.952", "H -0.626 -2.340 -0.710", "H 1.224 -0.805 2.064", "H -2.617 -0.942 0.718", "H 3.305 2.908 0.549", "H 1.173 3.310 1.793", "H 2.516 1.253 2.250", "H 2.954 -1.574 -0.555", "H 3.426 0.074 -2.367", "H 1.538 -1.536 -2.618", "H -1.130 3.444 -1.645", "H 0.911 3.168 -3.063", "H -0.978 1.543 -3.262", "H -3.193 0.361 0.054", "H -0.321 0.261 0.155", "H -0.886 1.416 2.217", "H -1.445 0.000 2.521", "H -1.068 -0.857 -2.349", "H -2.221 -1.136 -1.340"]}, "run_times": ["search by a learned potential (OrbMol-v2) plus a model of solvation (30 atoms): 714 s on 32 vCPUs (AMD EPYC).", "convergence of saddles, with the descents to their ends, by B3LYP-D4 in C-PCM water, in PySCF, 5 runs (30 atoms): 824 to 2,919 s each on 16 vCPUs (AMD EPYC).", "relaxation of the lowest candidates by B3LYP-D4 in C-PCM water, in PySCF, 4 runs (30 atoms): 796 to 1,567 s each on 16 vCPUs (AMD EPYC, Intel Xeon).", "vibrations by B3LYP-D4 in C-PCM water, in PySCF, 7 runs (30 atoms): 1,012 to 1,520 s each on 32 vCPUs (AMD EPYC, Intel Xeon).", "def2-TZVPD single points in PySCF, in four functionals in SMD water, and in ωB97M-V also in C-PCM and a vacuum, 9 runs (30 atoms): 917 to 1,094 s each on 8 vCPUs (AMD EPYC, Intel Xeon).", "search by a learned potential (OrbMol-v2) plus a model of solvation, 3 runs (10 to 20 atoms): 23 to 256 s each on 16 vCPUs (AMD EPYC, Intel Xeon).", "relaxation of the lowest candidates by B3LYP-D4 in C-PCM water, in PySCF, 2 runs (14 to 20 atoms): 34 to 676 s each on 8 vCPUs (AMD EPYC, Intel Xeon).", "vibrations by B3LYP-D4 in C-PCM water, in PySCF, 2 runs (14 to 20 atoms): 192 to 898 s each on 16 vCPUs (AMD EPYC).", "relaxation of the lowest candidates by B3LYP-D4 in C-PCM water, in PySCF, 3 runs (2 to 10 atoms): 12 to 149 s each on 4 vCPUs (AMD EPYC, Intel Xeon).", "vibrations by B3LYP-D4 in C-PCM water, in PySCF, 3 runs (2 to 10 atoms): 7 to 75 s each on 4 vCPUs (AMD EPYC, Intel Xeon).", "search by a learned potential (OrbMol-v2) plus a model of solvation, 2 runs (2 to 8 atoms): 11 to 142 s each on 4 vCPUs (AMD EPYC).", "def2-TZVPD single points in PySCF, in four functionals in SMD water, and in ωB97M-V also in C-PCM and a vacuum, 5 runs (2 to 20 atoms): 11 to 750 s each on 4 vCPUs (AMD EPYC, Intel Xeon)."]}